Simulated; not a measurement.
{"formula": "Tl2SiSe3", "space_group": "P-1", "property": "electric field gradients and quadrupole couplings", "method": {"name": "r²SCAN+rVV10", "program": "dft", "known_error": "In our tests on 74 crystals, 83 quadrupole couplings of various elements lay typically 10% from the measured ones, and within 25% four times in five, though small ones can be far off."}, "notes": ["The gradients are for atoms at rest. Vzz is the tensor's principal value of largest size. A site's number counts its element's sites in the structure's order.", "Spin–orbit coupling is left out, which can move the gradients at and beside Tl. In our tests it moved some heavy elements' by next to nothing, and Bi's in Bi₂Se₃ by over half.", "We haven't compared a gradient at Tl1 and Tl2 with measurement, so the known error doesn't cover it.", "The remaining notes are on the crystal's structure and ground state.", "The gap in r²SCAN+rVV10 is typically 20 to 30% too narrow, by our tests."], "caution": "Some of these results are doubtful; see the notes after them.", "values": {"sites": {"Tl1": {"Vzz_1e21_V_per_m2": 7.64, "asymmetry": 0.88}, "Tl2": {"Vzz_1e21_V_per_m2": -9.79, "asymmetry": 0.09}, "Si": {"Vzz_1e21_V_per_m2": -2.27, "asymmetry": 0.78}, "Se1": {"Vzz_1e21_V_per_m2": 22.2, "asymmetry": 0.22, "Vzz_axis": "towards a neighbouring Si"}, "Se2": {"Vzz_1e21_V_per_m2": 23.1, "asymmetry": 0.14, "Vzz_axis": "towards a neighbouring Si"}, "Se3": {"Vzz_1e21_V_per_m2": -25.8, "asymmetry": 0.58, "Vzz_axis": "at 89° to its shortest bond (to Si)"}}}, "structure": {"cell": {"a": 6.802, "b": 6.878, "c": 8.693, "alpha": 111.47, "beta": 91.04, "gamma": 112.92}, "sites": [["Tl", "2i", 0.0598, 0.3888, 0.1686], ["Tl", "2i", 0.3216, 0.2461, 0.6048], ["Si", "2i", 0.4537, 0.0681, 0.1814], ["Se", "2i", 0.1145, 0.984, 0.2299], ["Se", "2i", 0.2849, 0.7407, 0.59], ["Se", "2i", 0.4733, 0.7358, 0.9947]], "relaxed_in": "r²SCAN+rVV10", "starting_structure": "a calculated one from the Materials Project"}, "ground_state": {"method": "r²SCAN+rVV10", "program": "dft", "energy_above_hull_meV_per_atom": 0, "magnetic_order": "none"}, "notes_on_the_results": {"notes": ["By Löwdin's projections, Se1's p orbital along the axis of Vzz holds 1.28 electrons, and the two across it 1.60 each on average; Se2's p orbital along the axis of Vzz holds 1.28 electrons, and the two across it 1.61 each on average; Se3's p orbital along the axis of Vzz holds 1.71 electrons, and the two across it 1.35 each on average. These counts move charge from anions to cations, so they compare only between sites with like neighbours, and to about 0.03 electron. In our tests such counts followed large changes of a gradient, but not always those of about 10%.", "Where the asymmetry is near 1, Vzz's sign and axis say little."]}, "run_times": {"this_property": ["r²SCAN+rVV10 single point with electric field gradients (12 atoms, 120 k-points): 14 s on 16 vCPUs (AMD EPYC).", "r²SCAN+rVV10 single point (12 atoms, 120 k-points): 18 s on 16 vCPUs (AMD EPYC).", "Together these used 8.5 vCPU-minutes."]}}